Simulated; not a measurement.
{"formula": "Na2Cu4S3", "space_group": "C2/m", "property": "band gap", "method": {"name": "HSE06, without phonons or spin–orbit coupling, but for the values that name the coupling", "program": "dft", "known_error": "In our tests on 80 compounds of Cu or Ag, HSE06 missed the measured gap by 0.35 eV on average, and was usually too narrow."}, "notes": ["The change that spin–orbit coupling makes to the gap is from HSE06 made self-consistent with it."], "structure": {"cell": {"a": 15.959, "b": 3.798, "c": 10.198, "beta": 107.92}, "sites": [["Na", "4i", 0.1688, 0, 0.3423], ["Na", "4i", 0.3122, 0, 0.1573], ["Cu", "4i", 0.0896, 0, 0.0079], ["Cu", "4i", 0.0863, 0, 0.5869], ["Cu", "4i", 0.475, 0, 0.8676], ["Cu", "4i", 0.4843, 0, 0.6178], ["S", "4i", 0.0282, 0, 0.7722], ["S", "4i", 0.3355, 0, 0.8859], ["S", "4i", 0.3509, 0, 0.4554]], "relaxed_in": "r²SCAN", "starting_structure": "a measured one from the Crystallography Open Database"}, "values": {"band_gap_eV": 0.78, "gap_type": "direct", "valence_top_at": "Γ", "conduction_bottom_at": "Γ", "least_direct_gap_eV": 0.78, "band_gap_with_spin_orbit_eV": 0.77, "least_direct_gap_with_spin_orbit_eV": 0.77}, "ground_state": {"method": "r²SCAN", "program": "dft", "energy_above_hull_meV_per_atom": 19, "band_gap_eV": 0.13, "magnetic_order": "none"}, "run_times": {"this_property": ["HSE06 single point with band energies, 4 runs (18 atoms): from 23 s (15 k-points, bands at 3 k-points) to 64 s (60 k-points, bands at 5 k-points) on 16 vCPUs (AMD EPYC), summing to 3.0 min.", "HSE06 single point, 2 runs (18 atoms): 49 s (15 k-points) and 2.6 min (60 k-points) on 16 vCPUs (AMD EPYC).", "r²SCAN+SOC single point with band energies (18 atoms, 60 k-points, with a search for the band edges over many further k-points): 25 s on 16 vCPUs (AMD EPYC).", "HSE06+SOC single point (18 atoms, 15 k-points): 1.9 min on 16 vCPUs (AMD EPYC).", "HSE06+SOC single point with band energies (18 atoms, 15 k-points, bands at 5 k-points): 2.5 min on 32 vCPUs (AMD EPYC).", "Together these used 3.6 vCPU-hours."]}}